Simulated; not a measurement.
{"formula": "K4SiO4", "space_group": "P2_1/c", "property": "relaxed structure and formation energy", "method": {"name": "r²SCAN", "program": "dft", "known_error": "On oxides and halides in our tests, it missed measured formation enthalpies by 0.07 eV per atom and volumes by 1% on average. Its competing phases and elements may have used one too. Put on one zero, their energies agreed within 0.13 meV per atom in nine of ten, but about one magnetic run in fifty ended in another state."}, "notes": ["A learned potential took the relaxation's first steps, and DFT finished it. No distortion of lower symmetry was looked for, except any that an order of spins or orbitals brings, so the crystal may be unstable against one.", "The hull is built from a list of measured and predicted phases of these elements, in the same method. Most of those were relaxed by a learned potential and then loosely by DFT, which in a few left the potential's cell as it was.", "A label such as K1 counts that element's sites, in the structure's order.", "The formation energy is relative to bcc K, diamond Si and O₂ molecules.", "The gap in r²SCAN is typically 20 to 30% too narrow, by our tests."], "values": {"formation_energy_eV_per_atom": -2.212, "energy_above_hull_meV_per_atom": 0, "cohesive_energy_eV_per_atom": 4.37, "band_gap_eV": 3.67, "gap_is_direct": false, "least_direct_gap_eV": 3.73, "density_g_per_cm3": 2.62, "volume_Å3_per_atom": 17.47, "magnetic_order": "none", "dimensions_of_bonding": 3, "is_polar": false, "nearest_neighbours_Å": {"Si–O": 1.64, "K–O": 2.56}, "neighbours": {"K1": "6 O at 2.63 to 3.13 Å [1 more O at 3.47 Å]", "K2 and K4": "5 O at 2.60 to 3.01 Å", "K3": "4 O at 2.56 to 2.67 Å [KO₄, with angles of 95 to 131°; 1 more O at 3.41 Å]", "Si": "4 O (1 at 1.64, 1 at 1.65 and 2 at 1.66 Å) [SiO₄ tetrahedron]", "O1, O2, O3 and O4": "1 Si at 1.64 to 1.66 Å and 5 K at 2.56 to 3.13 Å"}, "shortest_distances_of_other_pairs_Å": {"K–Si": 3.21, "K–K": 3.25}, "lowest_mixture_of_other_formulas": [{"formula": "K6Si2O7", "space_group": "P2_1/c", "share_of_atoms": 0.833, "formation_energy_eV_per_atom": -2.369, "structure_is_from": "the Materials Project"}, {"formula": "K2O", "space_group": "Fm-3m", "share_of_atoms": 0.167, "formation_energy_eV_per_atom": -1.167, "structure_is_from": "the Materials Project"}], "energy_above_that_mixture_meV_per_atom": -43}, "measured": ["Measured at an unlisted temperature: a = 10.370 Å, b = 6.392 Å, c = 10.366 Å and β = 112.83° (Bernet and Hoppe, Zeitschrift für anorganische und allgemeine Chemie 589, 129, 1990; COD 1539723). The relaxed volume is 0.7% smaller. In the measured cell, the relaxed fractional coordinates put every atom within 0.05 Å of its measured place.", "Measured: volume 17.59 Å³/atom (diffraction)."], "structure": {"cell": {"a": 10.34, "b": 6.404, "c": 10.288, "beta": 112.56}, "sites": [["K", "4e", 0.065, 0.0894, 0.2008], ["K", "4e", 0.1582, 0.6112, 0.0801], ["K", "4e", 0.3699, 0.6701, 0.8894], ["K", "4e", 0.4251, 0.1885, 0.7947], ["Si", "4e", 0.2406, 0.131, 0.9885], ["O", "4e", 0.0887, 0.2325, 0.9709], ["O", "4e", 0.219, 0.4995, 0.3434], ["O", "4e", 0.3028, 0.5244, 0.6281], ["O", "4e", 0.3538, 0.1755, 0.5104]], "relaxed_in": "r²SCAN", "before_relaxation": {"source": "a measured one from the Crystallography Open Database", "space_group": "P2_1/c", "cell": {"a": 10.37, "b": 6.392, "c": 10.366, "beta": 112.83}, "sites": [["K", "4e", 0.0648, 0.0929, 0.2007], ["K", "4e", 0.1569, 0.6138, 0.0816], ["K", "4e", 0.3686, 0.6666, 0.8909], ["K", "4e", 0.426, 0.1826, 0.7951], ["Si", "4e", 0.242, 0.1294, 0.9894], ["O", "4e", 0.0928, 0.2343, 0.9715], ["O", "4e", 0.2192, 0.5013, 0.3466], ["O", "4e", 0.3019, 0.5237, 0.6268], ["O", "4e", 0.3551, 0.1809, 0.5108]]}}, "notes_on_the_results": {"notes": ["Another structure of this formula, one built by analogy with a form of K₄GeO₄, in space group P-1, lies 4 meV per atom above the crystal, which counts as a tie, and has nearly the same volume.", "The relaxed crystal is itself among the listed phases, one from the Materials Project, and the Materials Project or the COD lists a sample in its space group.", "No moments survive from a start with parallel spins.", "The band gap is indirect, from a point near k = (0.5, 0.43, 0) to Γ. The least direct gap lies at Γ. Here k is in the reciprocal axes of the conventional cell."]}, "run_times": {"relaxation_and_ground_state": ["The learned potential PET-MAD, first guess at the structure, which DFT may not use (36 atoms): 13 s on 4 vCPUs (AMD EPYC).", "r²SCAN single point, 2 runs (36 atoms): 15 s (18 k-points, spin-polarised) and 19 s (72 k-points) on 16 vCPUs (AMD EPYC).", "r²SCAN relaxation (36 atoms, 18 k-points, 5 steps): 13 s on 16 vCPUs (AMD EPYC).", "r²SCAN single point with band energies, 3 runs (36 atoms, 18 k-points): from 10 s (bands at 8 k-points) to 24 s (bands at 56 k-points) on 16 vCPUs (AMD EPYC), summing to 46 s.", "Together these used 26 vCPU-minutes."]}}